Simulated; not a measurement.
{"formula": "Y2AgAuO4", "space_group": "P-6m2", "property": "dielectric response", "method": {"name": "r²SCAN perturbation theory, at 0 K", "program": "dft", "known_error": "In our tests against measurements, in r²SCAN, electronic permittivities under 5, in transition metals' compounds, were typically 10% off (4 crystals), and static ones under 20 were 4% off (85, mostly measured at room temperature)."}, "notes": ["The indices and the reflectance, at normal incidence, hold well below the gap and above the vibrations, and the polarisability is by Clausius and Mossotti's relation. A single permittivity is a mean over directions, and the single index and the reflectance follow from the mean electronic permittivity. The principal indices are listed lowest first, and the birefringence is their spread.", "Tensors have x along a and y in the plane of a and b, and a Born tensor is that of the atom at its site's listed position, with a row for each direction of the field. An element's sites are numbered in the structure's order.", "The listed frequencies are harmonic, at Γ and transverse, with each degenerate set given once. Stability away from Γ wasn't calculated.", "The static permittivity is for a cell that keeps its shape, so it leaves out any part from a piezoelectric strain.", "The values leave out spin–orbit coupling.", "The remaining notes are on the crystal's structure and ground state.", "r²SCAN puts Cu's and Ag's filled d levels too high, so such a compound's gap is typically 0.8 to 1.5 eV too narrow, and can close.", "With spin–orbit coupling a gap in r²SCAN is usually too narrow, so it needn't be nearer the real one than the gap without."], "caution": "Some of these results are doubtful; see the notes after them.", "values": {"static_permittivity": 10.5, "electronic_permittivity": 4.87, "ionic_permittivity": 5.58, "refractive_index": 2.21, "principal_refractive_indices": [2.149, 2.236, 2.236], "birefringence": 0.087, "reflectance_below_the_gap": 0.142, "electronic_polarisability_Å3_per_formula_unit": 17.7, "static_permittivity_tensor": [[11.2, 0, 0], [0, 11.2, 0], [0, 0, 8.89]], "electronic_permittivity_tensor": [[5.0, 0, 0], [0, 5.0, 0], [0, 0, 4.62]], "born_charges_e": [{"site": "Ag", "mean": 0.77, "tensor": [[0.25, 0, 0], [0, 0.25, 0], [0, 0, 1.8]]}, {"site": "Y", "mean": 3.99, "tensor": [[4.21, 0, 0], [0, 4.21, 0], [0, 0, 3.55]]}, {"site": "Au", "mean": 0.44, "tensor": [[-0.26, 0, 0], [0, -0.26, 0], [0, 0, 1.83]]}, {"site": "O1", "mean": -2.35, "tensor": [[-2.21, 0, 0], [0, -2.21, 0], [0, 0, -2.64]]}, {"site": "O2", "mean": -2.24, "tensor": [[-2.0, 0, 0], [0, -2.0, 0], [0, 0, -2.73]]}], "infrared_active_frequencies_cm-1": [67, 94, 142, 215, 325, 396, 519, 668], "permittivity_that_each_adds": [0.06, 0.63, 0.05, 0.48, 3.4, 0.07, 0.88, 0.01], "other_optical_frequencies_cm-1": [28, 179, 302, 374, 606, 656], "highest_polar_longitudinal_frequency_cm-1": 680}, "structure": {"cell": {"a": 3.529, "c": 12.233}, "sites": [["Ag", "1a", 0, 0, 0], ["Y", "2h", "1/3", "2/3", 0.2528], ["Au", "1f", "2/3", "1/3", 0.5], ["O", "2g", 0, 0, 0.1682], ["O", "2i", "2/3", "1/3", 0.3348]], "relaxed_in": "r²SCAN", "starting_structure": "a calculated one from the Open Quantum Materials Database"}, "ground_state": {"method": "r²SCAN", "program": "dft", "energy_above_hull_meV_per_atom": 51, "magnetic_order": "none"}, "notes_on_the_results": {"notes": ["The k-mesh may be coarse for the vibrations. It wasn't refined further, since a small error in their forces would change the static permittivity by under 4%.", "Of the 5.58 that the ions add to the mean permittivity, 3.40 comes from the vibration at 325 cm⁻¹ (kinetic energy 81% O and 18% Y), 0.88 from that at 519 cm⁻¹ (87% O) and 0.63 from that at 93 cm⁻¹ (49% Y, 23% Au and 21% Ag). The polar vibrations' mean frequency, weighted by what each adds and taken over inverse squares, is 213 cm⁻¹. That leaves out those under 93 cm⁻¹, which together add only 0.06.", "The lowest optical vibration's kinetic energy is 74% Y and 26% O, and the highest one's 93% O."]}, "run_times": {"this_property": ["r²SCAN DFPT Γ-point phonons, permittivity and Born charges with their ground state (8 atoms, 98 k-points, further k-points of its own for the field's response): 72 s on 4 vCPUs (Intel Xeon)."]}}